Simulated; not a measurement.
{"material": "R-3m Pt₃Te₄(0001) on Fm-3m ThN(111)", "family": "joints between two conductors", "design": {"substrate": "ThN", "film": "Pt3Te4", "fit": 1}, "method": "One abrupt interface between two stoichiometric slabs in vacuum, at 0 K, with the film strained to the substrate. Indices are on the axes of each space group's standard setting. Each crystal was relaxed beforehand in r²SCAN+rVV10 in VASP. The learned potential PET-MAD ranked its faces and endings, and with D3 chose the arrangement, and but for magnetic metals and some other magnets set the film's thinning and inner displacements and each slab's far face, which DFT holds as they are. r²SCAN+rVV10 in our DFT code (PAW, 480 eV, dipole correction) relaxed up to 6 Å on each side of the interface, and the same atoms of each slab alone, for up to three pairs of endings. The values are those of the pair with the highest work of separation less the cost of its two cuts, which is the potential's less what the bare slabs gain in DFT.", "check_against_measurements": {"summary": "The works were compared with published values for 30 pairs. The 6 pairs of solid elements, whose values rest on estimated surface energies, were 0.27 J/m² off (root mean square), but the 24 of a metal on a carbide, nitride or boride, mostly measured as liquid drops and then raised by 28% (the median by which the solid metals' calculated surface energies exceed their liquids' measured surface tensions), were 1.3 J/m² too high on average, and their differences hardly beat predicting none (1.15 against 1.26 J/m²). The work functions of 41 faces, nearly all of elements, were 0.31 eV off, and 0.11 eV too low on average. Works between other compounds, and the distance, are unchecked. About a fifth of the library was added after this comparison: most of its magnets, ordered alloys and semimetals, every crystal of over 24 atoms, and those with Pr, Nd or a noble gas.", "properties": {"work of separation": {"bar": "missed, with an error in a change of 1.18 J/m², against a bar of 0.45 and 1.44 for predicting no change", "least_change_taken_as_resolved": "1.45 J/m²"}, "contact potential": {"bar": "missed, with an error in a change of 0.41 eV, against a bar of 0.30 and 0.82 for predicting no change", "least_change_taken_as_resolved": "0.45 eV"}}}, "warnings": ["Nothing tests how far the two crystals would react in time, or whether this interface could be grown. Other faces, endings or oxygen contents can give very different values."], "substrate": {"formula": "ThN", "space_group": "Fm-3m", "lattice_lengths_A": [5.16, 5.16, 5.16], "face": "(111)", "cells_in_the_ending": 1, "outer_planes_before_relaxing": "Th, N at 1.5 Å, Th at 3.0 Å", "on_the_relaxed_bare_face": "each element's outermost atom lies at a depth of 0.0 Å for Th and 1.4 Å for N", "bare_work_function_eV": 3.7}, "film": {"formula": "Pt3Te4", "space_group": "R-3m", "lattice_lengths_A": [3.997, 3.997, 36.232], "face": "(0001)", "cells_in_the_ending": 1, "outer_planes_before_relaxing": "Te, Pt at 1.2 Å, Pt at 2.7 Å", "on_the_relaxed_bare_face": "each element's outermost atom lies at a depth of 0.0 Å for Te and 1.1 Å for Pt", "note": "The lattice lengths are the unstrained crystal's, and the bare levels the strained film's.", "bare_work_function_eV": 4.84}, "fit": "7 cells of Pt₃Te₄(0001) on 9 of ThN(111), with [1-540] along [10-1], in 103.8 Å² and 121 atoms; the film is strained by +3.5% and +3.5% in the plane and −4.4% along its normal", "values": {"work_of_separation_J_per_m2": 2.2, "shortest_distance_across_A": 2.98, "contact_potential_eV": 1.14}, "standard_errors": {}, "definitions": {"work_of_separation_J_per_m2": "The energy to part the interface into two relaxed slabs, with the film still strained.", "shortest_distance_across_A": "The shortest distance between an atom of the substrate and one of the film.", "contact_potential_eV": "The film's work function less the substrate's, on the bare faces that join."}, "search": ["the learned potential PET-MAD, with D3's dispersion, relaxed 64 placings of 4 pairs of endings, and has a work of separation of 2.06 J/m² for this one", "ThN ends, before relaxing and in one cell of its face, in Th, N at 1.5 Å, Th at 3.0 Å", "Pt₃Te₄ ends, before relaxing and in one cell of its face, in Te, Pt at 1.2 Å, Pt at 2.7 Å"], "other_endings": ["in the same DFT with Pt₃Te₄ ending in Te, Pt at 1.4 Å, Te at 2.8 Å, which ranks 0.37 J/m² behind: contact potential +1.03 eV and work of separation 1.83 J/m², with a bare work function of 4.72 eV for Pt₃Te₄ and Te–Th nearest across (its joined cell's furthest atom, of Te, moved 0.26 Å)"], "bonding": "shortest distance across 2.98 Å (Te–Th, the film's atom first); contacts within 1.17 times their covalent radii and 0.7 Å of both atoms' shortest: Te–Th 17.3 per nm² at 2.98–3.75 Å", "structure": {"cell_A": [[10.947, 0.0, 0.0], [-5.473, 9.48, 0.0], [0.0, 0.0, 34.56]], "symbols": "N Th N Th N Th N Th N Th N Th N Th N Th N Th N Th N Th N Th N Th N Th N Th N Th N Th N Th N Th N Th N Th N Th N Th N Th N Th N Th N Th N Th N Th N Th N Th N Th N Th N Th N Th N Th Te Pt Te Te Pt Pt Te Te Pt Te Te Pt Pt Te Te Pt Te Te Pt Pt Te Te Pt Te Te Pt Pt Te Te Pt Te Te Pt Pt Te Te Pt Te Te Pt Pt Te Te Pt Te Te Pt Pt Te", "substrate_atoms": 72, "positions_from_the_learned_potential_A": [[1.82, 1.05, 6.63], [10.94, 0.0, 7.39], [-0.0, 2.11, 9.26], [1.82, 1.05, 10.51], [0.01, 0.02, 11.96], [-0.05, 2.12, 13.49], [1.81, 1.03, 14.95], [0.02, 0.03, 16.38], [-0.01, 4.21, 6.63], [9.12, 3.16, 7.39], [-1.82, 5.27, 9.26], [-0.0, 4.21, 10.51], [9.11, 3.17, 11.97], [-1.85, 5.3, 13.48], [-0.11, 4.31, 14.92], [-1.94, 3.38, 16.46], [-1.83, 7.37, 6.63], [7.3, 6.32, 7.39], [-3.65, 8.43, 9.26], [-1.83, 7.37, 10.51], [7.28, 6.32, 11.96], [-3.65, 8.42, 13.49], [-1.84, 7.39, 14.96], [7.27, 6.34, 16.39], [5.47, 1.05, 6.63], [3.65, 0.0, 7.39], [3.65, 2.11, 9.26], [5.47, 1.05, 10.51], [-1.82, 9.46, 11.96], [3.63, 2.07, 13.47], [5.52, 1.01, 14.98], [-1.83, 9.44, 16.38], [3.64, 4.21, 6.63], [1.82, 3.16, 7.39], [1.82, 5.27, 9.26], [3.65, 4.21, 10.51], [1.82, 3.15, 11.96], [1.82, 5.27, 13.43], [3.62, 4.08, 14.92], [1.63, 3.18, 16.22], [1.82, 7.37, 6.63], [-0.0, 6.32, 7.39], [-0.0, 8.43, 9.26], [1.82, 7.37, 10.51], [-0.0, 6.33, 11.96], [0.03, 8.46, 13.49], [1.96, 7.41, 14.92], [0.12, 6.47, 16.23], [9.12, 1.05, 6.63], [7.3, 0.0, 7.39], [7.3, 2.11, 9.26], [9.12, 1.05, 10.51], [7.31, 0.0, 11.97], [7.29, 2.11, 13.53], [9.13, 1.12, 14.98], [2.06, 9.47, 16.46], [7.29, 4.21, 6.63], [5.47, 3.16, 7.39], [5.47, 5.27, 9.26], [7.3, 4.21, 10.51], [5.47, 3.15, 11.98], [5.49, 5.22, 13.49], [7.23, 4.19, 14.98], [5.32, 2.96, 16.46], [5.47, 7.37, 6.63], [3.65, 6.32, 7.39], [3.65, 8.43, 9.26], [5.47, 7.37, 10.51], [3.66, 6.32, 11.96], [3.68, 8.42, 13.47], [5.5, 7.39, 14.96], [3.74, 6.15, 16.23], [9.61, 1.67, 27.93], [7.27, 2.12, 26.61], [2.58, 9.34, 25.29], [9.66, 1.66, 22.66], [7.27, 2.11, 21.6], [-2.11, 3.82, 20.17], [9.58, 1.55, 18.91], [5.7, 0.31, 27.93], [3.36, 0.76, 26.61], [-1.33, 7.99, 25.29], [5.68, 0.27, 22.66], [3.37, 0.75, 21.47], [5.01, 2.62, 20.17], [5.63, 0.4, 18.91], [3.36, 7.09, 27.93], [1.01, 7.54, 26.61], [1.79, 5.28, 25.29], [3.33, 7.12, 22.63], [0.95, 7.49, 21.48], [2.49, 9.39, 20.17], [3.22, 7.24, 18.96], [-3.68, 8.44, 27.93], [4.92, 8.89, 26.61], [5.7, 6.64, 25.29], [-3.68, 8.44, 22.58], [4.92, 8.9, 21.46], [1.06, 1.23, 20.0], [-3.67, 8.44, 18.86], [-0.55, 5.73, 27.93], [-2.9, 6.18, 26.61], [-2.12, 3.93, 25.29], [-0.57, 5.68, 22.64], [-2.91, 6.17, 21.46], [-1.34, 7.94, 19.99], [-0.64, 5.54, 18.97], [2.58, 3.02, 27.93], [0.23, 3.47, 26.61], [1.01, 1.22, 25.29], [2.63, 3.03, 22.64], [0.3, 3.43, 21.48], [1.79, 5.27, 20.04], [2.78, 3.05, 18.97], [6.49, 4.38, 27.93], [4.14, 4.83, 26.61], [4.92, 2.57, 25.29], [6.46, 4.41, 22.65], [4.14, 4.9, 21.47], [5.67, 6.66, 19.98], [6.6, 4.4, 18.9]], "relaxed_positions_A": [[1.82, 1.05, 6.63], [10.94, 0.0, 7.39], [-0.0, 2.11, 9.26], [1.82, 1.05, 10.51], [0.02, 0.0, 11.93], [-0.04, 2.09, 13.51], [1.81, 1.05, 15.06], [0.01, -0.02, 16.44], [-0.01, 4.21, 6.63], [9.12, 3.16, 7.39], [-1.82, 5.27, 9.26], [-0.0, 4.21, 10.51], [9.12, 3.19, 11.97], [-1.85, 5.3, 13.51], [-0.11, 4.25, 14.94], [-1.87, 3.29, 16.46], [-1.83, 7.37, 6.63], [7.3, 6.32, 7.39], [-3.65, 8.43, 9.26], [-1.83, 7.37, 10.51], [7.28, 6.33, 11.94], [-3.65, 8.44, 13.52], [-1.82, 7.41, 15.05], [7.3, 6.36, 16.45], [5.47, 1.05, 6.63], [3.65, 0.0, 7.39], [3.65, 2.11, 9.26], [5.47, 1.05, 10.51], [-1.83, 9.46, 11.94], [3.62, 2.08, 13.49], [5.5, 1.05, 15.08], [-1.86, 9.48, 16.46], [3.64, 4.21, 6.63], [1.82, 3.16, 7.39], [1.82, 5.27, 9.26], [3.65, 4.21, 10.51], [1.8, 3.17, 11.95], [1.82, 5.27, 13.48], [3.67, 4.11, 14.98], [1.67, 3.21, 16.29], [1.82, 7.37, 6.63], [-0.0, 6.32, 7.39], [-0.0, 8.43, 9.26], [1.82, 7.37, 10.51], [0.0, 6.32, 11.96], [0.0, 8.47, 13.5], [1.89, 7.44, 14.97], [0.1, 6.42, 16.3], [9.12, 1.05, 6.63], [7.3, 0.0, 7.39], [7.3, 2.11, 9.26], [9.12, 1.05, 10.51], [7.31, -0.0, 11.96], [7.29, 2.11, 13.52], [9.1, 1.1, 15.07], [1.95, 9.46, 16.45], [7.29, 4.21, 6.63], [5.47, 3.16, 7.39], [5.47, 5.27, 9.26], [7.3, 4.21, 10.51], [5.46, 3.17, 11.96], [5.49, 5.25, 13.51], [7.28, 4.2, 15.06], [5.38, 3.07, 16.46], [5.47, 7.37, 6.63], [3.65, 6.32, 7.39], [3.65, 8.43, 9.26], [5.47, 7.37, 10.51], [3.65, 6.31, 11.95], [3.67, 8.44, 13.5], [5.5, 7.35, 15.03], [3.69, 6.21, 16.31], [9.63, 1.65, 28.01], [7.28, 2.1, 26.69], [2.59, 9.33, 25.37], [9.65, 1.67, 22.78], [7.27, 2.11, 21.72], [-2.14, 3.84, 20.29], [9.63, 1.58, 18.99], [5.72, 0.3, 28.01], [3.37, 0.75, 26.69], [-1.32, 7.98, 25.37], [5.69, 0.27, 22.77], [3.37, 0.75, 21.61], [5.01, 2.57, 20.29], [5.66, 0.34, 18.99], [3.37, 7.07, 28.01], [1.03, 7.52, 26.69], [1.81, 5.27, 25.37], [3.34, 7.09, 22.76], [0.97, 7.5, 21.59], [2.53, 9.41, 20.31], [3.23, 7.29, 19.05], [-3.66, 8.43, 28.01], [4.94, 8.88, 26.69], [5.72, 6.62, 25.37], [-3.68, 8.44, 22.74], [4.92, 8.89, 21.62], [1.06, 1.22, 20.16], [-3.68, 8.44, 18.97], [-0.54, 5.72, 28.01], [-2.88, 6.17, 26.69], [-2.1, 3.91, 25.37], [-0.55, 5.7, 22.75], [-2.9, 6.17, 21.61], [-1.34, 7.94, 20.15], [-0.67, 5.53, 19.04], [2.59, 3.01, 28.01], [0.25, 3.46, 26.69], [1.03, 1.2, 25.37], [2.6, 3.03, 22.75], [0.27, 3.44, 21.59], [1.79, 5.27, 20.09], [2.82, 3.02, 19.04], [6.5, 4.36, 28.01], [4.16, 4.81, 26.69], [4.94, 2.56, 25.37], [6.46, 4.41, 22.78], [4.13, 4.86, 21.58], [5.67, 6.66, 20.15], [6.55, 4.42, 18.99]], "largest_force_eV_per_A": 0.024}, "run_times": ["structure search with the learned potential PET-MAD and D3 (121 atoms): 280 s on 16 vCPUs (AMD EPYC).", "r²SCAN+rVV10 relaxation of a slab in our DFT code, 5 runs (49 to 121 atoms): 27 to 1,264 s each on 16 vCPUs (AMD EPYC).", "r²SCAN+rVV10 single point of a slab in our DFT code, 5 runs (49 to 121 atoms): 32 to 431 s each on 16 vCPUs (AMD EPYC, Intel Xeon)."]}